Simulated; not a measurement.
{"formula": "Ac2TeSF2", "space_group": "P-3m1", "property": "refractive index and optical absorption", "method": {"name": "r²SCAN with spin–orbit coupling, by independent particles, with the shift that would give HSE06's gap without the coupling, and without excitons, local fields or phonons", "program": "dft", "known_error": "In our tests it missed 15 measured gaps of compounds of Tl, Pb or Bi by 0.4 eV on average, mostly too low, and eight refractive indices were 4% too high."}, "notes": ["Each transition is smeared by 0.1 eV, which limits how well an onset is placed.", "The onsets share the error of HSE06's gap. In our tests on 150 semiconductors to which it gave 1 to 4 eV, HSE06 missed the measured gap by 0.3 eV on average, and was up to about 1 eV too narrow in ionic ones.", "The remaining notes are on the crystal's structure and ground state.", "The gap in r²SCAN is typically 20 to 30% too narrow, by our tests.", "With spin–orbit coupling a gap in r²SCAN is usually too narrow, so it needn't be nearer the real one than the gap without."], "caution": "Some of these results are doubtful; see the notes after them.", "structure": {"cell": {"a": 4.397, "c": 8.586}, "sites": [["Ac", "2d", "1/3", "2/3", 0.2734], ["Te", "1a", 0, 0, 0], ["S", "1b", 0, 0, 0.5], ["F", "2d", "1/3", "2/3", 0.7225]], "relaxed_in": "r²SCAN", "starting_structure": "a calculated one from the Alexandria database"}, "values": {"refractive_index_at_long_wavelengths": 2.32, "electronic_permittivity": 5.39, "refractive_index_at_589_nm": 2.48, "refractive_index_at_589_nm_by_polarisation": {"across c": 2.46, "along c": 2.51}, "birefringence_at_long_wavelengths": 0.085, "birefringence_at_589_nm": 0.051, "abbe_number": null, "onset_of_direct_absorption_at_1_per_μm_eV": 2.34, "onset_above_band_gap_eV": 0.28, "onset_of_direct_absorption_at_10_per_μm_eV": 3.56, "direct_absorption_at_589_nm_per_μm": 0.36, "efficiency_of_an_ideal_solar_cell_0.5_μm_thick_by_direct_absorption_percent": 15.2}, "ground_state": {"method": "r²SCAN", "program": "dft", "energy_above_hull_meV_per_atom": 8, "magnetic_order": "none"}, "notes_on_the_results": {"notes": ["Every transition is moved up by 0.35 eV, which without the coupling would make the least direct gap 2.33 eV, as in HSE06. The coupling narrows r²SCAN's least direct gap by 0.27 eV, to 1.70 eV, which the shift makes 2.05 eV. It narrows r²SCAN's band gap by 0.27 eV, and the same change turns the 2.33 eV in HSE06 into 2.05 eV.", "Some polarisation reaches 1 per μm at 2.20 eV, and at 2.77 eV all of them do, a spread of 0.56 eV. By axis, it is first reached at 2.20 eV across c and 2.77 eV along c.", "Up to 9 eV, the mean ε₂, smoothed by 0.1 eV, has a peak of 9.6 at 6.1 eV.", "Light of 589 nm lies above the direct gap, so the index there is the real part of a complex one, which we haven't tested and which can change fast with the wavelength. The mean index rises by 0.1030 from 656 to 486 nm, for an Abbe number of 14.4, which doesn't count, since the crystal absorbs at or near those wavelengths.", "Sunlight (AM1.5G) offers 13.4 mA/cm² above the band gap of 2.05 eV, of which a film 500 nm thick on a mirror, with no reflection at its front, absorbs 9.4. With only the radiative loss of a perfect absorber with that gap, a film's efficiency would be 15.2%.", "Without the coupling, by the same functional and shift, absorption would reach 1 per μm at 2.42 eV, which is 0.09 eV above its band gap of 2.33 eV; the spread between polarisations would be 0.65 eV; the index at 589 nm would be 2.46; a film's efficiency would be 12.9%."]}, "run_times": {"this_property": ["r²SCAN single point (6 atoms, 81 k-points): 3 s on 4 vCPUs (AMD EPYC).", "HSE06 single point with band energies (6 atoms, 81 k-points, bands at 2 k-points): 20 s on 16 vCPUs (Intel Xeon).", "r²SCAN+SOC single point with band energies (6 atoms, 81 k-points, with a search for the band edges over many further k-points): 44 s on 16 vCPUs (Intel Xeon).", "r²SCAN+SOC single point with independent-particle optics (6 atoms, 108 k-points, 13,500-point k-mesh for the optics, 104 empty bands): 11 min on 32 vCPUs (AMD EPYC).", "r²SCAN single point with independent-particle optics (6 atoms, 108 k-points, 13,500-point k-mesh for the optics, 52 empty bands): 2.7 min on 16 vCPUs (Intel Xeon).", "r²SCAN single point with independent-particle optics (6 atoms, 196 k-points, 52 empty bands, k·p interpolation between the k-points): 3.4 min on 4 vCPUs (AMD EPYC).", "Together these used 7.1 vCPU-hours."]}}